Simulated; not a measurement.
{"material": "amorphous Ge₃₉Ga₃₀Se₃₁", "family": "selector and phase-change alloys", "design": {"base": "Ge", "second": "Se", "second_percent": 31, "third": "Ga", "third_percent": 30, "fourth": null, "fourth_percent": 0}, "nominal_atomic_percent": {"Ga": 30.0, "Ge": 39.0, "Se": 31.0}, "method": "One cell of this glass, which learned potentials quenched from the melt and DFT then relaxed. One cell's values scatter about the glass's. The melts were cooled under a load, which was chosen to bring six trial glasses near their measured densities. So fast a quench leaves more disorder than a real glass has, and the composition may really crystallise or unmix. VASP then calculated the cells in r²SCAN+rVV10 at one k-point, without spin. A cell counts as relaxed if no force is over 0.15 eV/Å. A learned potential proposes how the ions follow a strain or a field, and directions in which it slides are pinned. That can leave one cell's modulus a fifth too high. The moduli are Voigt's averages, an upper bound. Neighbours are counted within 0.4 Å of the sum of their covalent radii but not across four-membered rings, and their means are over the atoms. The mean bond length averages each kind of bond's median. The formation energy is from the elements' crystals and molecules, whose runs had their own cutoff and k-meshes, with no correction. The electrons' responses are plain r²SCAN's. The spectrum is of independent electrons on a finer mesh, with the empty bands raised by HSE06's shift. Tauc's line is fitted where α is 100,000 to 400,000 per cm. The index is at 1550 nm, from that spectrum alone. The index leaves out the defects' absorption, below the Tauc gap or under 0.25 eV in r²SCAN. A nearly gapless cell's index can be a fifth from the others'.", "check_against_measurements": {"summary": "Against measurements on chalcogenide films and glasses, this method's mean error, and its root-mean-square error in a change, were: density 3% low and 4% (32 cases, and 1 with no value); Young's modulus 14% low and 20% (32 cases); index 7% high and 11% (18 cases); dielectric constant κ 4% high and 24% (8 cases, and 2 with no value); Tauc gap 22% low and 29% (27 cases). Over amorphous materials of all sorts, they were 1% high and 2% for 50 bond lengths, and 1% high and 13% for 53 coordination numbers. Between like materials the Tauc gap did no better than predicting no change. There were too few cases to judge dielectric constant κ. No formation energy or thermal conductivity was compared.", "properties": {"density": {"bar": "met", "least_change_taken_as_resolved": "10%"}, "Young's modulus": {"bar": "missed, with an error in a change of 20%, against a bar of 13% and 44% for predicting no change", "least_change_taken_as_resolved": "22%"}, "refractive index": {"bar": "missed, with an error in a change of 11%, against a bar of 3.5% and 22% for predicting no change", "least_change_taken_as_resolved": "13%"}, "mean bond length": {"bar": "missed, with an error in a change of 2.7% among films, against a bar of 2% and 22% for predicting no change", "least_change_taken_as_resolved": "4%"}, "mean coordination number": {"bar": "missed, with an error in a change of 13% (15% among films), against a bar of 10% and 69% for predicting no change", "least_change_taken_as_resolved": "17%"}}, "failed": {"Tauc gap, between like materials": "an error in a change of 29%, against a bar of 9% and 24% for predicting no change"}}, "atoms_in_the_cell": {"Ga": 30, "Ge": 39, "Se": 31}, "density_g_per_cm3": 5.075, "youngs_modulus_gpa": 69.605, "mean_coordination": 3.66, "mean_bond_length_angstrom": 2.474, "formation_energy_ev_per_atom": -0.212, "static_dielectric_constant": 16.122, "refractive_index": 3.662, "tauc_gap_ev": 0.997, "bulk_modulus_gpa": 45.118, "shear_modulus_gpa": 28.002, "electronic_dielectric_constant": 12.114, "hse06_gap_between_levels_at_gamma_ev": 0.798, "failures": [], "structure_from_the_learned_potential": {"cubic_cell_side_angstrom": 13.428, "positions_angstrom": {"Ga": [[0.665, 2.461, 4.997], [13.283, 8.186, 9.754], [2.046, 5.346, 7.12], [7.486, 11.019, 12.281], [11.627, 2.891, 2.094], [4.713, 1.096, 6.615], [0.352, 10.789, 5.47], [1.584, 4.855, 1.636], [6.381, 7.149, 1.585], [7.255, 4.014, 7.297], [6.199, 2.033, 10.353], [9.241, 12.572, 9.074], [2.582, 0.553, 12.144], [6.165, 10.046, 9.172], [10.444, 9.578, 3.448], [12.5, 4.378, 12.086], [5.557, 7.476, 6.478], [6.616, 9.275, 2.769], [7.915, 7.588, 11.828], [4.779, 5.688, 9.988], [1.335, 0.235, 4.475], [11.297, 9.235, 13.125], [10.219, 0.759, 12.668], [8.304, 1.851, 3.29], [12.478, 6.91, 3.779], [2.269, 10.739, 9.575], [3.491, 8.632, 12.483], [3.929, 10.622, 5.659], [10.803, 9.457, 7.527], [8.731, 6.284, 4.602]], "Ge": [[3.018, 4.31, 11.012], [8.422, 13.096, 2.079], [13.226, 10.852, 13.035], [11.062, 5.377, 5.032], [12.132, 0.917, 0.742], [8.061, 13.2, 13.113], [0.167, 6.2, 8.421], [7.696, 0.921, 8.732], [11.789, 3.11, 4.484], [3.757, 2.01, 10.467], [4.475, 11.887, 0.971], [8.977, 2.882, 12.674], [2.829, 10.444, 2.211], [1.001, 11.624, 3.268], [10.846, 3.475, 8.771], [3.394, 4.462, 0.026], [10.521, 11.92, 2.901], [9.892, 7.234, 8.219], [9.883, 1.763, 5.221], [6.179, 3.15, 3.353], [6.749, 1.851, 12.718], [11.439, 5.506, 7.465], [4.314, 9.135, 3.721], [0.663, 4.622, 10.303], [2.62, 5.678, 4.744], [9.094, 2.436, 7.432], [12.685, 12.162, 1.66], [5.077, 2.744, 0.982], [9.763, 6.629, 10.613], [4.775, 6.746, 4.321], [6.748, 5.548, 3.339], [10.249, 4.26, 11.075], [13.189, 2.692, 9.002], [10.818, 12.906, 5.225], [1.161, 12.135, 11.277], [4.416, 6.667, 0.261], [5.046, 10.593, 12.321], [13.249, 0.592, 10.373], [1.462, 2.934, 7.25]], "Se": [[12.673, 4.876, 1.038], [8.405, 8.812, 4.449], [5.925, 7.991, 10.444], [7.816, 6.45, 6.985], [5.272, 3.367, 5.85], [3.724, 13.062, 4.958], [1.38, 7.001, 3.118], [0.259, 1.849, 12.516], [1.526, 9.27, 0.515], [6.786, 4.355, 9.673], [9.306, 3.572, 1.602], [2.25, 8.442, 10.39], [11.054, 13.009, 10.713], [9.547, 11.467, 6.834], [2.065, 10.078, 7.12], [6.023, 9.855, 6.816], [12.39, 10.263, 9.101], [11.86, 7.367, 11.662], [12.942, 12.872, 6.41], [8.77, 9.284, 0.026], [3.888, 6.674, 8.008], [3.498, 0.741, 1.044], [11.201, 7.909, 1.904], [2.403, 3.555, 3.58], [4.607, 11.65, 10.109], [12.057, 9.023, 5.375], [6.562, 13.169, 7.022], [6.402, 11.752, 2.633], [2.891, 1.206, 8.273], [6.735, 5.816, 12.938], [8.405, 10.465, 10.021]]}}, "structure_relaxed_by_dft": {"cubic_cell_side_angstrom": 13.411, "positions_angstrom": {"Ga": [[0.641, 2.399, 5.02], [13.299, 8.166, 9.675], [2.107, 5.307, 7.134], [7.523, 11.059, 12.215], [11.576, 2.809, 2.13], [4.711, 1.184, 6.721], [0.259, 10.809, 5.542], [1.731, 4.789, 1.604], [6.53, 6.982, 1.666], [7.213, 4.009, 7.469], [6.193, 2.024, 10.319], [9.256, 12.565, 9.078], [2.588, 0.579, 12.151], [6.125, 10.041, 9.143], [10.464, 9.517, 3.532], [12.342, 4.839, 12.012], [5.586, 7.486, 6.457], [6.637, 9.188, 2.697], [7.89, 7.642, 11.802], [4.772, 5.64, 9.873], [1.447, 0.253, 4.402], [11.304, 9.299, 13.08], [10.255, 0.738, 12.665], [8.051, 1.992, 3.224], [12.467, 6.446, 3.198], [2.272, 10.66, 9.59], [3.553, 8.589, 12.529], [3.94, 10.682, 5.631], [10.808, 9.511, 7.407], [8.623, 6.114, 4.547]], "Ge": [[2.995, 4.275, 10.901], [8.367, 13.132, 2.126], [13.237, 10.902, 13.061], [11.035, 5.364, 4.902], [12.18, 0.896, 0.756], [8.07, 13.205, 13.138], [0.189, 6.178, 8.371], [7.711, 0.929, 8.726], [11.736, 3.038, 4.517], [3.733, 1.955, 10.389], [4.517, 11.898, 1.032], [9.058, 2.886, 12.638], [2.833, 10.437, 2.243], [0.99, 11.571, 3.333], [10.823, 3.521, 8.644], [3.483, 4.414, 13.339], [10.446, 11.859, 2.918], [9.885, 7.314, 8.126], [9.728, 1.773, 5.119], [5.711, 2.931, 3.431], [6.818, 1.874, 12.647], [11.423, 5.577, 7.367], [4.363, 9.12, 3.718], [0.627, 4.616, 10.303], [2.619, 5.646, 4.751], [9.058, 2.435, 7.372], [12.655, 12.142, 1.735], [5.211, 2.788, 0.903], [9.664, 6.684, 10.488], [4.764, 6.729, 4.316], [6.588, 5.293, 3.399], [10.151, 4.323, 10.952], [13.145, 2.701, 8.989], [10.734, 12.922, 5.203], [1.194, 12.121, 11.252], [4.472, 6.619, 0.355], [5.095, 10.563, 12.376], [13.23, 0.606, 10.364], [1.478, 2.895, 7.271]], "Se": [[12.739, 4.805, 1.109], [8.416, 8.672, 4.439], [5.864, 7.998, 10.459], [7.813, 6.434, 7.004], [5.054, 3.549, 6.485], [3.834, 13.147, 4.921], [1.453, 6.942, 3.039], [0.33, 1.826, 12.519], [1.524, 9.275, 0.523], [6.878, 4.426, 9.866], [9.341, 3.632, 1.57], [2.254, 8.375, 10.451], [11.08, 12.909, 10.742], [9.479, 11.485, 6.814], [2.074, 10.137, 7.115], [6.034, 9.88, 6.777], [12.375, 10.241, 9.078], [11.796, 7.407, 11.561], [12.838, 12.934, 6.392], [8.797, 9.341, 13.408], [3.854, 6.801, 7.995], [3.567, 0.784, 1.024], [11.145, 7.955, 1.812], [2.421, 3.518, 3.599], [4.588, 11.627, 10.162], [12.087, 8.943, 5.392], [6.528, 13.168, 7.024], [6.41, 11.704, 2.719], [2.781, 1.033, 8.283], [6.862, 5.804, 12.949], [8.379, 10.442, 9.963]]}}, "run_times": ["melt and quench on a learned NEP in LAMMPS, and an anneal on PET-MAD-S 1.6, 6 runs (100 atoms): 804 to 1,314 s each on 4 vCPUs (AMD EPYC, Intel Xeon).", "r²SCAN+rVV10 relaxation in VASP, 6 runs (100 atoms): 264 to 825 s each on 16 vCPUs (AMD EPYC, Intel Xeon).", "r²SCAN response to a field in VASP, 4 runs (100 atoms): 1,458 to 2,133 s each on 16 vCPUs (AMD EPYC, Intel Xeon).", "r²SCAN+rVV10 force constants in VASP, 4 runs (100 atoms): 393 to 567 s each on 16 vCPUs (AMD EPYC, Intel Xeon).", "r²SCAN+rVV10 elastic constants in VASP, 6 runs (100 atoms): 512 to 1,207 s each on 16 vCPUs (AMD EPYC, Intel Xeon).", "HSE06 levels in VASP, 4 runs (100 atoms): 103 to 182 s each on 16 vCPUs (AMD EPYC, Intel Xeon).", "r²SCAN optical spectrum in VASP, 4 runs (100 atoms): 300 to 779 s each on 16 vCPUs (AMD EPYC, Intel Xeon)."]}